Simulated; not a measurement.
{"property": "binding energies and charge levels of a defect pair", "host": "4H-SiC", "formula": "SiC", "space_group": "P6_3mc", "defect": "As on a site of Si next to a vacancy of Si", "symbol": "As_Si–v_Si", "method": "The defects' values and the gaps are calculated by DFT, and not measured. The main ones are the hybrid HSE06's, with r²SCAN's beside them where those were obtained. The program is the DFT code (and for some runs version 0.2.0), a plane-wave PAW code, at 420 eV, with one mean-value k-point in each supercell. In every functional the cell is held at r²SCAN's lattice, and the host's sites and the distances between them are r²SCAN's. At each charge r²SCAN relaxed many starts in the small cell (sites, bonds made or broken, spins and random moves), and the best of those in the main cell. HSE06 then relaxed the best few at the charges that might be stable, with further starts where a carrier might settle on one atom. In the main cell the lowest states' energies add r²SCAN's change from that k-point to a 2×2×2 mesh. Charged cells have Kumagai and Oba's correction (Phys. Rev. B 89, 195205), by our own code, with the static permittivity. Band edges are the perfect crystal's in the same functional, a hybrid's from a coarse mesh plus r²SCAN's change to a fine one, and they aren't shifted to the measured gap. As a check of the size, r²SCAN's lowest structures were relaxed again in the large cell. There is no spin–orbit coupling, dispersion term or vibrational energy. Each run's spin is collinear and fixed. Open shells with no net spin were tried only on dangling bonds in a covalent crystal, or where some moments had turned over by themselves. Holes on separate anions were mostly tried only with parallel spins, so their net spin is undecided.", "known_error": "Against 60 measured levels of pairs, most of them in Si and none a deep one in an oxide, this method's HSE06 missed by 0.09 eV on average and by at most 0.42, so close levels or spins may be in the wrong order, and 14 of the 60 came out metastable or at or beyond a band's edge. Against 18 measured binding energies HSE06 missed by 0.21 eV on average and by at most 0.74, nearly always binding too strongly. Other functionals' values weren't checked against measurements. Levels in wide-gap oxides and nitrides are probably less sure, since they move with the share of exact exchange. The large cell moved about 95% of r²SCAN's levels and bindings by 0.09 eV or less, though it tends to move a layered host's further. Searching 61 defects again, with three times the random moves, found a lower state in HSE06 for 5 of them, by 0.2 to 0.5 eV, and at 7 of 183 stable charges.", "definitions": "The two parts are nearest neighbours of their kinds of site, and an interstitial lies beside its partner or on an atom beside it. A binding energy is the separate parts' energy less the pair's, so it's positive where they attract. At a fixed charge the parts share it in the cheapest way that their counted states allow, which may leave a hole (h⁺) or an electron (e⁻) to the crystal. At a given Fermi level each has its own stable charge, and electrons come and go at that level. A neutral defect is the lowest of its neutral state and its charged ones with their carriers given to the crystal, at the band's edge or self-trapped. Each charge has the lowest sites, shape and spin that were found for it, so a level may join states on unlike sites. Levels are thermodynamic. Stable charges, structures and unlabelled values are HSE06's. A level at or just beyond an edge is of a localised state, and may lie inside the real gap, above all where HSE06's is too narrow. Another functional's values are for the same charges, from its own valence band, and may lie outside its own gap. They're left out where no such state was obtained in it, or its lowest isn't counted. A state isn't counted if a carrier has over 30% of its weight spread on the far half of the atoms, so shallow, hydrogen-like levels are missing, and such a donor or acceptor shows as charged across the gap. Nor is one in which the host breaks down at an extreme charge, by joining its anions with more holes than the parts bring or by further atoms leaving their sites, though most that have a milder charge's shape do count, as do most pairs with v_O at +2. Such states weren't searched in full. A state's energy is its cell's less the perfect cell's, with its electrons exchanged at the valence band's top and no reservoir for its atoms. Its nearest atoms are in Å from its middle. An atom's moment is the spin in its share of the cell, which can be a neighbour's dangling bond's. A small v is a vacancy.", "notes_with_values_in_HSE06_unless_they_name_another_method": ["Some of these results are doubtful; see the notes after them."], "band_gap_eV": {"HSE06": 3.14, "r2SCAN": 2.6}, "binding_energies": {"at_fixed_charge": [{"reaction": "As_Si(+1) + v_Si(0) → As_Si–v_Si(+1)", "binding_eV": {"HSE06": 0.01, "r2SCAN": 0.03, "r2SCAN_in_the_large_cell": 0.03}}, {"reaction": "As_Si(+1) + v_Si(-1) → As_Si–v_Si(0)", "binding_eV": {"HSE06": 0.51, "r2SCAN": 0.51, "r2SCAN_in_the_large_cell": 0.5}}, {"reaction": "As_Si(+1) + v_Si(-2) → As_Si–v_Si(-1)", "binding_eV": {"HSE06": 1.08, "r2SCAN": 1.06, "r2SCAN_in_the_large_cell": 1.04}}, {"reaction": "As_Si(+1) + v_Si(-3) → As_Si–v_Si(-2)", "binding_eV": {"HSE06": 1.46, "r2SCAN": 1.44, "r2SCAN_in_the_large_cell": 1.42}}, {"reaction": "As_Si(+1) + v_Si(-4) → As_Si–v_Si(-3)", "binding_eV": {"HSE06": 1.84, "r2SCAN": 1.82, "r2SCAN_in_the_large_cell": 1.78}}], "by_fermi_level_in_HSE06": [{"fermi_level": "the valence band's top", "reaction": "As_Si(+1) + v_Si(0) → As_Si–v_Si(+1)", "doubt": "Undecided, since in HSE06 it would move by -0.7 eV with the rearranged states that aren't counted.", "binding_eV": {"HSE06": 0.01}}, {"fermi_level": "mid-gap", "reaction": "As_Si(+1) + v_Si(-1) → As_Si–v_Si(0)", "binding_eV": {"HSE06": 0.51}}, {"fermi_level": "the conduction band's bottom", "reaction": "As_Si(+1) + v_Si(-4) → As_Si–v_Si(-3)", "binding_eV": {"HSE06": 1.84}}], "between_neutral_defects_in_HSE06": {"binding_eV": {"HSE06": 2.36}, "with_their_carriers_in_the_crystal": ["As_Si(+1)"]}}, "stable_charges_in_HSE06": [1, 0, -1, -2, -3], "charge_transition_levels": [{"transition": "(+1/0)", "above_valence_band_eV": {"HSE06": 0.79, "r2SCAN": 0.42, "r2SCAN_in_the_large_cell": 0.43}, "below_conduction_band_in_HSE06_eV": 2.35}, {"transition": "(0/-1)", "above_valence_band_eV": {"HSE06": 1.86, "r2SCAN": 1.48, "r2SCAN_in_the_large_cell": 1.48}, "below_conduction_band_in_HSE06_eV": 1.29}, {"transition": "(-1/-2)", "above_valence_band_eV": {"HSE06": 2.31, "r2SCAN": 1.96, "r2SCAN_in_the_large_cell": 1.97}, "below_conduction_band_in_HSE06_eV": 0.83}, {"transition": "(-2/-3)", "above_valence_band_eV": {"HSE06": 2.74, "r2SCAN": 2.39, "r2SCAN_in_the_large_cell": 2.38}, "below_conduction_band_in_HSE06_eV": 0.4}], "parts_alone": {"As_Si": {"stable_charges_in_HSE06": [1], "charge_transition_levels": []}, "v_Si": {"stable_charges_in_HSE06": [0, -1, -2, -3, -4], "charge_transition_levels": [{"transition": "(0/-1)", "above_valence_band_eV": {"HSE06": 1.3, "r2SCAN": 0.9, "r2SCAN_in_the_large_cell": 0.9}, "below_conduction_band_in_HSE06_eV": 1.84}, {"transition": "(-1/-2)", "above_valence_band_eV": {"HSE06": 2.42, "r2SCAN": 2.03, "r2SCAN_in_the_large_cell": 2.03}, "below_conduction_band_in_HSE06_eV": 0.72}, {"transition": "(-2/-3)", "above_valence_band_eV": {"HSE06": 2.69, "r2SCAN": 2.34, "r2SCAN_in_the_large_cell": 2.35}, "below_conduction_band_in_HSE06_eV": 0.45}, {"transition": "(-3/-4)", "above_valence_band_eV": {"HSE06": 3.11, "r2SCAN": 2.77, "r2SCAN_in_the_large_cell": 2.73}, "below_conduction_band_in_HSE06_eV": 0.03}], "levels_at_or_just_beyond_an_edge_in_HSE06": [{"transition": "(+1/0)", "above_valence_band_eV": {"HSE06": 0.0, "r2SCAN": -0.17}, "below_conduction_band_in_HSE06_eV": 3.14}]}}, "states": [{"method": "HSE06, with r²SCAN's change to the finer mesh in its energy", "charge": 3, "stable_for_fermi_levels_eV": null, "net_spin_μB": 0, "structure": "One As lies on a 4-fold site of Si, with 4 C at 1.90 to 1.93 Å. A 4-fold site of Si is empty, 3.08 Å from the As.", "energy_eV": {"HSE06": -3574.778}, "of_which_Kumagai_Oba_correction_eV": 1.169}, {"method": "HSE06, with r²SCAN's change to the finer mesh in its energy", "charge": 2, "stable_for_fermi_levels_eV": null, "net_spin_μB": 1, "structure": "One As lies on a 4-fold site of Si, with 4 C at 1.89 to 1.93 Å. A 4-fold site of Si is empty, 3.08 Å from the As. Its largest moments, in μB, are 0.68 on C, 0.67 on C, -0.51 on C and -0.15 on C. With opposed moments it may be a broken-symmetry stand-in, in which case the true spin state and the gaps to other spins may differ.", "energy_eV": {"HSE06": -3575.534}, "of_which_Kumagai_Oba_correction_eV": 0.474}, {"method": "HSE06, with r²SCAN's change to the finer mesh in its energy", "charge": 1, "stable_for_fermi_levels_eV": [0.0, 0.79], "net_spin_μB": 0, "structure": "One As lies on a 4-fold site of Si, with 4 C at 1.89 to 1.93 Å. A 4-fold site of Si is empty, 3.08 Å from the As. Its largest moments, in μB, are -0.70 on C, 0.70 on C, 0.69 on C and -0.68 on C. With opposed moments it may be a broken-symmetry stand-in, in which case the true spin state and the gaps to other spins may differ.", "energy_eV": {"HSE06": -3575.816}, "of_which_Kumagai_Oba_correction_eV": 0.098, "nearest_atoms": ["As -1.54 -0.01 0.00", "C -0.12 1.00 -0.72", "C -1.54 -1.81 -0.65", "C -1.54 0.01 1.93", "C -3.12 0.91 -0.65", "C 1.53 -1.96 -0.69", "C 3.24 1.00 -0.69", "C 1.55 0.00 2.09"], "next_state_found": {"method": "HSE06, with r²SCAN's change to the finer mesh in its energy", "higher_by_eV": {"HSE06": 0.05}, "net_spin_μB": 2, "structure": "One As lies on a 4-fold site of Si, with 4 C at 1.89 to 1.93 Å. A 4-fold site of Si is empty, 3.08 Å from the As. Its largest moments, in μB, are 0.73 on C, 0.73 on C, 0.72 on C and -0.62 on C. With opposed moments it may be a broken-symmetry stand-in, in which case the true spin state and the gaps to other spins may differ."}}, {"method": "HSE06, with r²SCAN's change to the finer mesh in its energy", "charge": 0, "stable_for_fermi_levels_eV": [0.79, 1.86], "net_spin_μB": 3, "structure": "One As lies on a 4-fold site of Si, with 4 C at 1.86 to 1.94 Å. A 4-fold site of Si is empty, 3.04 Å from the As. Its largest moments, in μB, are 0.68 on C, 0.66 on C, 0.65 on C and 0.41 on C.", "energy_eV": {"HSE06": -3575.024}, "of_which_Kumagai_Oba_correction_eV": 0, "nearest_atoms": ["As 0.00 -0.88 -1.24", "C 0.00 -0.98 0.62", "C -1.56 0.01 -1.92", "C 1.56 0.01 -1.92", "C 0.00 -2.70 -1.93", "C -1.68 1.85 0.55", "C 1.69 1.86 0.55", "C 0.00 0.88 3.32"], "next_state_found": {"method": "HSE06, with r²SCAN's change to the finer mesh in its energy", "higher_by_eV": {"HSE06": 0.04}, "net_spin_μB": 3, "structure": "One As lies on a 4-fold site of Si, with 4 C at 1.86 to 1.94 Å. A 4-fold site of Si is empty, 3.05 Å from the As. Its largest moments, in μB, are 0.66 on C, 0.65 on C, 0.64 on C and 0.42 on C."}}, {"method": "HSE06, with r²SCAN's change to the finer mesh in its energy", "charge": -1, "stable_for_fermi_levels_eV": [1.86, 2.31], "net_spin_μB": 2, "structure": "One As lies on a 4-fold site of Si, with 4 C at 1.82 to 1.95 Å. A 4-fold site of Si is empty, 3.03 Å from the As. Its largest moments, in μB, are 0.67 on C, 0.65 on C and 0.22 on C.", "energy_eV": {"HSE06": -3573.169}, "of_which_Kumagai_Oba_correction_eV": 0.235, "nearest_atoms": ["As 0.77 1.30 -0.01", "C 0.91 -0.37 -0.70", "C -0.79 2.26 -0.63", "C 0.76 1.36 1.93", "C 2.34 2.29 -0.61", "C -0.79 -1.31 2.02", "C -2.47 -0.33 -0.68", "C -0.78 -3.27 -0.68"], "next_state_found": {"method": "HSE06, with r²SCAN's change to the finer mesh in its energy", "higher_by_eV": {"HSE06": 0.03}, "net_spin_μB": 2, "structure": "One As lies on a 4-fold site of Si, with 4 C at 1.83 to 1.96 Å. A 4-fold site of Si is empty, 3.02 Å from the As. Its largest moments, in μB, are 0.67 on C, 0.65 on C and 0.24 on C."}}, {"method": "HSE06, with r²SCAN's change to the finer mesh in its energy", "charge": -2, "stable_for_fermi_levels_eV": [2.31, 2.74], "net_spin_μB": 1, "structure": "One As lies on a 4-fold site of Si, with 4 C at 1.81 to 1.96 Å. A 4-fold site of Si is empty, 3.01 Å from the As. Its largest moments, in μB, are 0.69 on C.", "energy_eV": {"HSE06": -3570.86}, "of_which_Kumagai_Oba_correction_eV": 0.794, "nearest_atoms": ["As 0.77 1.30 -0.01", "C 0.94 -0.37 -0.70", "C -0.79 2.26 -0.63", "C 0.77 1.36 1.93", "C 2.34 2.29 -0.61", "C -0.76 -1.31 2.06", "C -2.45 -0.34 -0.69", "C -0.77 -3.27 -0.69"], "next_state_found": {"method": "HSE06, with r²SCAN's change to the finer mesh in its energy", "higher_by_eV": {"HSE06": 0.12}, "net_spin_μB": 1, "structure": "One As lies on a 4-fold site of Si, with 4 C at 1.81 to 1.95 Å. A 4-fold site of Si is empty, 3.04 Å from the As. Its largest moments, in μB, are 0.69 on C."}}, {"method": "HSE06, with r²SCAN's change to the finer mesh in its energy", "charge": -3, "stable_for_fermi_levels_eV": [2.74, 3.14], "net_spin_μB": 0, "structure": "One As lies on a 4-fold site of Si, with 4 C at 1.81 to 1.95 Å. A 4-fold site of Si is empty, 3.03 Å from the As.", "energy_eV": {"HSE06": -3568.117}, "of_which_Kumagai_Oba_correction_eV": 1.651, "nearest_atoms": ["As 0.77 0.44 -1.23", "C 0.94 0.54 0.57", "C -0.80 -0.46 -1.94", "C 2.33 -0.47 -1.95", "C 0.77 2.25 -1.95", "C -0.76 -0.44 3.31", "C -2.47 0.54 0.53", "C -0.77 -2.41 0.53"], "next_state_found": {"method": "HSE06, with r²SCAN's change to the finer mesh in its energy", "higher_by_eV": {"HSE06": 0.12}, "net_spin_μB": 0, "structure": "One As lies on a 4-fold site of Si, with 4 C at 1.80 to 1.96 Å. A 4-fold site of Si is empty, 3.02 Å from the As."}}], "search": {"charges_tried": [-5, -4, -3, -2, -1, 0, 1, 2, 3], "r2SCAN_relaxations_in_the_small_cell": 492, "r2SCAN_relaxations_in_the_main_cell": 96, "HSE06_relaxations": 28}, "host_crystal": {"lattice": "relaxed in r²SCAN", "primitive_cell_Å": ["3.0775 0.0000 0.0000", "-1.5388 2.6652 0.0000", "0.0000 0.0000 10.0765"], "atoms_Å": ["Si 0.0000 0.0000 10.0762", "Si 0.0000 0.0000 5.0380", "Si 0.0000 1.7768 2.5194", "Si 1.5388 0.8884 7.5577", "C 0.0000 0.0000 1.8885", "C 0.0000 0.0000 6.9268", "C 0.0000 1.7768 4.4143", "C 1.5388 0.8884 9.4526"], "static_permittivity_in_r2SCAN_xx_yy_zz": [9.7, 9.7, 10.4], "supercells": {"small": {"atoms": 96, "nearest_image_Å": 10.7}, "main": {"atoms": 160, "nearest_image_Å": 12.3, "matrix": [[0, 4, 0], [2, -1, -1], [-5, -2, 0]], "k_point": [0.188, 0.145, 0.25]}, "large": {"atoms": 320, "nearest_image_Å": 15.9}}}, "notes_on_the_results": {"notes_with_values_in_HSE06_unless_they_name_another_method": ["As_Si–v_Si(+1) is metastable: in r²SCAN the same atoms are 1.57 eV lower as another defect, which isn't counted and wasn't itself searched. There: One C lies 0.48 Å from a 4-fold site of Si, with 3 C at 1.53 to 1.54 Å. One As lies on a 4-fold site of Si, with 3 C at 1.97 to 1.98 Å. A 4-fold site of C is empty, 2.37 Å from the C and 1.80 Å from the As. Those two atoms are 3.42 Å apart.", "As_Si–v_Si(+1) has another spin within 0.1 eV, so its spin is undecided.", "As_Si–v_Si(0) is metastable: in r²SCAN the same atoms are 0.72 eV lower as another defect, which isn't counted and wasn't itself searched. There: One C lies 0.45 Å from a 4-fold site of Si, with 3 C at 1.58 Å. One As lies on a 4-fold site of Si, with 3 C at 1.97 to 1.98 Å. A 4-fold site of C is empty, 2.34 Å from the C and 1.82 Å from the As. Those two atoms are 3.41 Å apart. Its largest moments, in μB, are 0.61 on C.", "As_Si–v_Si(0) has another spin within 0.1 eV, so its spin is undecided.", "As_Si–v_Si(-1) has another spin within 0.1 eV, so its spin is undecided.", "In r²SCAN, at some Fermi levels, the atoms of As_Si–v_Si are lower as another defect of charge +3, which isn't counted. There: One C lies 0.48 Å from a 4-fold site of Si, with 3 C at 1.52 to 1.54 Å. One As lies on a 4-fold site of Si, with 3 C at 1.94 to 1.97 Å. A 4-fold site of C is empty, 2.37 Å from the C and 1.74 Å from the As. Those two atoms are 3.40 Å apart.", "v_Si(+1) is metastable: in r²SCAN the same atoms are 1.97 eV lower as another defect, which isn't counted and wasn't itself searched. There: One C lies 0.46 Å from a 4-fold site of Si, with 3 C at 1.57 to 1.58 Å. A 4-fold site of C is empty, 2.35 Å from the C. Its largest moments, in μB, are 0.59 on C.", "v_Si(0) has another spin within 0.1 eV, so its spin is undecided.", "v_Si(-4) has a charge correction of 3.2 eV, so its energy is less sure.", "In r²SCAN, at some Fermi levels, the atoms of v_Si are lower as another defect of charge +2, which isn't counted. There: One C lies 0.48 Å from a 4-fold site of Si, with 3 C at 1.53 to 1.54 Å. A 4-fold site of C is empty, 2.36 Å from the C.", "v_Si(+3) has a state in which atoms of the host have joined or left their sites to take the further holes, which isn't counted. It would lie under the less positive charges for a Fermi level below 0.23 eV."]}, "run_times": ["search of many r²SCAN relaxations, four at a time, in the small cell, 14 runs (95 to 96 atoms): 560 to 1,912 s each on 16 vCPUs (AMD EPYC, Intel Xeon).", "r²SCAN relaxation, in the main cell, 97 runs: 28 to 216 s each on 8 vCPUs (AMD EPYC, Intel Xeon).", "HSE06 band edges, in the primitive cell (8 atoms): 8 s on 32 vCPUs (AMD EPYC).", "r²SCAN band edges, in the primitive cell, 2 runs (8 atoms): 6 to 10 s each on 32 vCPUs (AMD EPYC).", "HSE06 relaxation, in the main cell, 29 runs: 5 to 11 s each on one H100.", "r²SCAN single point, in the main cell on 2×2×2 k-points, 49 runs: 31 to 439 s each on 16 vCPUs (AMD EPYC, Intel Xeon).", "r²SCAN single point, in the main cell, 21 runs: 20 to 94 s each on 8 vCPUs (AMD EPYC, Intel Xeon).", "r²SCAN relaxation, in the large cell: 31 s on 32 vCPUs (AMD EPYC).", "r²SCAN relaxation, in the large cell, 5 runs: 5 to 6 s each on one H100."]}